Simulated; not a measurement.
{"formula": "SrLaScO4", "space_group": "I4mm", "property": "effective masses", "method": {"name": "r²SCAN without spin–orbit coupling or phonons, as the bare bands' conductivity masses, averaged over each edge's carriers at 300 K", "program": "The DFT code and BoltzTraP2 26.3.1", "known_error": "In our tests against HSE06 with spin–orbit coupling, r²SCAN's mean masses were 8% off for the electrons of 12 semiconductors and 13% off for the holes of nine, which were mostly too light."}, "notes": ["A carrier's mass is the harmonic mean over directions.", "The distance to the next band is the least at one k-point, among the states within 0.1 eV of the edge.", "Coordinates of k are in the reciprocal axes of the conventional cell.", "The remaining notes are on the crystal's structure and ground state.", "The gap in r²SCAN is typically 20 to 30% too narrow, by our tests."], "structure": {"cell": {"a": 4.031, "c": 12.572}, "sites": [["Sr", "2a", 0, 0, 0], ["La", "2a", 0, 0, 0.2851], ["Sc", "2a", 0, 0, 0.6395], ["O", "2a", 0, 0, 0.4684], ["O", "2a", 0, 0, 0.8126], ["O", "4b", 0, 0.5, 0.1506]], "relaxed_in": "r²SCAN", "starting_structure": "a calculated one from the Materials Project"}, "values": {"electron_mass_mₑ": 0.77, "electron_masses_by_direction_mₑ": {"in the ab plane": 0.69, "along c": 1.0}, "electron_density_of_states_mass_mₑ": 0.76, "effective_density_of_conduction_states_at_300_K_per_cm3": 1.7e+19, "conduction_bottom_at": "zone-boundary point k = (0, 0, 1)", "distance_to_the_next_conduction_band_eV": 0.54, "hole_mass_mₑ": 2.0, "hole_masses_by_direction_mₑ": {"in the ab plane": 2.9, "along c": 1.3}, "hole_density_of_states_mass_mₑ": 9.0, "effective_density_of_valence_states_at_300_K_per_cm3": 6.7e+20, "valence_top_at": "near k = (0.18, 0, 0)", "distance_to_the_next_valence_band_eV": 0.0}, "ground_state": {"method": "r²SCAN", "program": "dft", "energy_above_hull_meV_per_atom": 42, "magnetic_order": "none"}, "notes_on_the_results": {"notes": ["The remaining notes are on the crystal's structure and ground state.", "Another structure of this formula, one from the Materials Project in space group Cmc2_1, lies 9 meV per atom below the crystal."]}, "run_times": {"this_property": ["r²SCAN single point with band energies, 7 runs (7 atoms, 100 k-points): from 6 s (bands at 1 k-point) to 21 s (bands at 320 k-points) on 4 vCPUs (AMD EPYC), summing to 97 s.", "BoltzTraP2, band interpolation and Boltzmann transport (7 atoms, 4 bands, 670 irreducible k-points): 36 s on 4 vCPUs (AMD EPYC).", "Together these used 8.9 vCPU-minutes."]}}